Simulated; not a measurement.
{"formula": "GeMoO4", "space_group": "I4_1md", "property": "magnetic ground state among collinear orders", "method": {"name": "r²SCAN+U (U = 2.7 eV on Mo)", "program": "dft", "known_error": "On oxides and halides with a U in our tests, it told rightly whether a magnet has a net moment or is an antiferromagnet in 158 of 184, missed measured ordered moments by 0.3 μB on average, and gave an order to 10 of 11 that really have none."}, "notes": ["The moments are spins alone, and a site's is that within a sphere whose radius is about 0.4 of its atom's shortest bond. That holds only a third to three quarters of a 4d or 5d ion's spin.", "A label such as O2 counts that element's sites, in the structure's order.", "The gap in r²SCAN+U may be too narrow, but a U on Mo or W can also open a gap in a crystal that is really a metal."], "caution": "Some of these results are doubtful; see the notes after them.", "values": {"magnetic_order": "ferromagnetic", "kind_of_order_is_decided_in_this_method": true, "net_moment_μB_per_formula_unit": 2.0, "magnetisation_T": 0.37, "site_moments_μB": {"Mo": 1.13, "O2": -0.03}, "list_of_orders": [{"order": "parallel spins", "energy_meV_per_magnetic_atom": 0}, {"order": "spins opposed in 1/4 of the Mo–Mo pairs at 3.55 Å, half at 5.46 Å and 3/4 at 7.32 Å", "energy_meV_per_magnetic_atom": 12.1}, {"order": "spins opposed in 1/4 of the Mo–Mo pairs at 3.55 Å, half at 5.46 Å and half at 7.32 Å", "energy_meV_per_magnetic_atom": 12.4}, {"order": "spins opposed in half of the Mo–Mo pairs at 3.55 Å, half at 5.46 Å and half at 7.32 Å", "energy_meV_per_magnetic_atom": 31}, {"order": "spins opposed in all of the Mo–Mo pairs at 3.55 Å, none at 5.46 Å and all at 7.32 Å", "energy_meV_per_magnetic_atom": 61}]}, "structure": {"cell": {"a": 6.404, "c": 6.113}, "sites": [["Ge", "4a", 0, 0, 0], ["Mo", "4a", 0, 0, 0.4977], ["O", "8b", 0, 0.304, 0.0169], ["O", "8b", 0, 0.3067, 0.485]], "relaxed_in": "r²SCAN+U (U = 2.7 eV on Mo)", "starting_structure": "a calculated one from the Alexandria database"}, "ground_state": {"method": "r²SCAN+U", "program": "dft", "energy_above_hull_meV_per_atom": 32}, "notes_on_the_results": {"notes": ["By their coarse meshes of k-points, the list's energies can be several meV off.", "This is the lowest state found from eight collinear starts. The list's distances and energies, per Mo, are from rougher runs with fewer k-points, on the structure relaxed from parallel spins. With the two compared states relaxed and with the full k-points, the best other state lies 10.7 meV per Mo higher. The gap depends on the magnetic order: on the k-points of the final runs in r²SCAN+U, an order with opposed spins at +10.7 meV per Mo has a gap about 0.5 eV wider than the given order's. The list leaves out further states, from +35 up.", "The electrons with a U may settle in several states, and this is the lowest that a search found in this cell."]}}